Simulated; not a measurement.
{"formula": "MgZr2", "space_group": "R-3m", "property": "electric field gradients and quadrupole couplings", "method": {"name": "r²SCAN", "program": "dft", "known_error": "In our tests on 74 crystals, 83 quadrupole couplings of various elements lay typically 10% from the measured ones, and within 25% four times in five, though small ones can be far off."}, "notes": ["The gradients are for atoms at rest. Vzz is the tensor's principal value of largest size. A coupling is the size of eQVzz/h, for the isotope's tabulated quadrupole moment Q (Stone, IAEA, INDC(NDS)-0833, 2021).", "The remaining notes are on the crystal's structure and ground state.", "A real form can lie above another if it is made at high pressure or temperature. DFT can also misrank two forms, as r²SCAN puts rutile above anatase, and hcp Co above bcc."], "caution": "Some of these results are doubtful; see the notes after them.", "structure": {"cell": {"a": 3.237, "c": 23.326}, "sites": [["Mg", "3a", 0, 0, 0], ["Zr", "6c", 0, 0, 0.2193]], "relaxed_in": "r²SCAN", "starting_structure": "a calculated one from the Materials Project"}, "values": {"sites": {"Mg": {"Vzz_1e21_V_per_m2": -1.81, "asymmetry": 0.0, "Vzz_axis": "along c", "isotope": "25Mg", "quadrupole_coupling_size_MHz": 8.73, "highest_NQR_line_MHz": 2.62}, "Zr": {"Vzz_1e21_V_per_m2": 6.36, "asymmetry": 0.0, "isotope": "91Zr", "quadrupole_coupling_size_MHz": 27.1, "highest_NQR_line_MHz": 8.12}}}, "ground_state": {"method": "r²SCAN", "program": "dft", "energy_above_hull_meV_per_atom": 57, "magnetic_order": "none"}, "notes_on_the_results": {"notes": ["At Zr, a coarser mesh of k-points may change the gradient by up to a quarter, or by 0.04 × 10²¹ V/m² where it is small.", "The remaining notes are on the crystal's structure and ground state.", "Another structure of this formula, one built by analogy in space group I4/mmm, lies 44 meV per atom below the crystal."]}, "run_times": {"this_property": ["r²SCAN single point with electric field gradients (3 atoms, 17,150 k-points): 11 s on 16 vCPUs (AMD EPYC).", "r²SCAN single point with electric field gradients (3 atoms, 6,272 k-points): 14 s on 4 vCPUs (AMD EPYC).", "Together these used 3.9 vCPU-minutes."]}}